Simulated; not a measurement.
{"formula": "DyPdBi", "space_group": "F-43m", "property": "point defect", "of": {"defect": "Sb on Bi's site"}, "method": {"name": "HSE06 supercell at one k-point, with the atoms held where r²SCAN left them after a search in PBEsol, and corrected for its size", "program": "VASP 6.6.1, with our DFT code for the band gap and the permittivities, and pydefect 0.10.1 for the correction", "known_error": "This sort of defect wasn't checked systematically, but donors' levels deeper than 0.1 eV were 0.3 eV from measured ones on average, and anion vacancies' 0.5 eV; those tests had no host whose gap r²SCAN closes."}, "notes": ["Charges from +2 to −2 were calculated, in a supercell of 48 atoms whose images lie 11.5 Å apart. There, at one mean-value k-point, away from Γ, VASP relaxed 15 defect structures with PBEsol, and then, with r²SCAN, the best at each charge that the defect held. A relaxation stops, often at its first step in the second functional, once it is predicted to gain under 4 meV more in the first or 8 meV in the second, and that gain is counted. One that runs out of steps may have up to 50 meV left. The size correction (after Kumagai and Oba) uses a static permittivity of 20, from our DFT code's perturbation theory with r²SCAN. That functional gives this crystal a direct gap of only 0.09 eV, so the permittivity is a rough one, from a coarse k-mesh that avoids the points of high symmetry.", "An electron that might trap itself beside it wasn't sought. Only the nearest neighbours are listed, so longer bonds may be left out.", "The remaining notes are on the crystal's structure and ground state.", "Dy is calculated as trivalent, with its 4f electrons held in the core, so their moment and levels are left out. Its PAW file is pslibrary's, regenerated with an added f projector that was set by agreement with VASP.", "Without spin–orbit coupling, the gap in r²SCAN of a compound of Pb, Bi or Po can be far wider than the real one, as it is in PbTe and Bi₂Te₃.", "The ground state's values with spin–orbit coupling are our DFT code's without it, plus the changes that VASP finds in r²SCAN, since our DFT code can't add it with our PAW files that hold 4f electrons in the core."], "structure": {"cell": {"a": 6.668}, "sites": [["Dy", "4a", 0, 0, 0], ["Pd", "4c", 0.25, 0.25, 0.25], ["Bi", "4b", 0.5, 0.5, 0.5]], "relaxed_in": "r²SCAN", "starting_structure": "a calculated one from the Materials Project"}, "values": {"host_band_gap_eV": 0.24, "stable_charges": [0], "transition_levels": []}, "ground_state": {"method": "r²SCAN", "program": "our DFT code", "energy_above_hull_meV_per_atom": 0, "magnetic_order_without_4f_moments": "none"}, "notes_on_the_results": {"notes": ["VASP then ran HSE06 on one of the defect's structures and on the perfect cell, with the atoms held. Those are the states that were stable in r²SCAN or might become so, and the hybrid hasn't tested any other charge. The valence-band top is the perfect cell's highest level, moved by r²SCAN's step from its k-point to the true top, and the gap of 0.2 eV is HSE06's by our DFT code. Spin–orbit coupling is left out, and may narrow that gap by up to about 1 eV. The 4f electrons of Dy are held in the core, so any band edge, level or trapping that they would bring is left out.", "The defect is neutral at every Fermi level, with no level found in the gap. No positive state was found to be stable in the gap. No negative state was found to be stable in the gap.", "Counting from the valence-band top, the study from r²SCAN's energies, in the same gap, has no level in the gap.", "At a charge of 0, it has 4 Pd at 2.83 Å and 6 Dy at 3.32 Å, where Bi had 4 Pd at 2.89 Å and 6 Dy at 3.33 Å."]}, "run_times": {"this_property": ["Our DFT code, r²SCAN single point, 2 runs (3 atoms): 4 s (5×5×5 k-mesh) and 13 s (14×14×14 k-mesh) on 4 vCPUs (AMD EPYC).", "Our DFT code, HSE06 single point (3 atoms, 6×6×6 k-mesh): 9 s on 16 vCPUs (AMD EPYC).", "Our DFT code, HSE06 single point with band energies, 3 runs (3 atoms, 6×6×6 k-mesh, bands at 2 k-points): 20 to 24 s each on 16 vCPUs (AMD EPYC), summing to 65 s.", "Our DFT code, r²SCAN single point with band energies (3 atoms, 6×6×6 k-mesh, bands at 4 k-points): 4 s on 4 vCPUs (AMD EPYC).", "Our DFT code, r²SCAN DFPT permittivity and Born charges with their ground state (3 atoms, 5×5×5 k-mesh): 43 s on 4 vCPUs (AMD EPYC).", "Our DFT code, r²SCAN DFPT Γ-point phonons with their ground state (3 atoms, 5×5×5 k-mesh): 58 s on 4 vCPUs (AMD EPYC).", "pydefect, finite-size charge corrections, 12 runs: 2 to 7 s each on 4 vCPUs (AMD EPYC), summing to 64 s.", "Its runs, timed or not, include those on the perfect crystal, and the semilocal search for the defect's structures."]}}